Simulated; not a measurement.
{"material": "amorphous Si₃₂Ge₂₉Se₃₉", "nominal_atomic_percent": {"Ge": 29.0, "Se": 39.0, "Si": 32.0}, "how_its_cells_were_made": "A learned potential (a NEP) cooled 6 melts of about 100 atoms (starting temperature 1200 K) at 0.7 K/ps, under 0.3 GPa, and another, PET-MAD, annealed them. VASP, in r²SCAN+rVV10 without spin, then relaxed each glass's atoms and volume at 0 K. The melts were cooled under a load, which was chosen to bring six trial glasses near their measured densities. So fast a quench leaves more disorder than a real glass has, and the composition may really crystallise or unmix.", "cells": 6, "density": {"method": "The volume that VASP's r²SCAN+rVV10 gave after the learned potential's quench.", "known_error": "It was about 4% under the measured density in 32 chalcogenide glasses and films.", "g_per_cm3": 4.04}, "thermal_conductivity": {"method": "Calculated by the harmonic theory of Allen and Feldman, in r²SCAN+rVV10 without spin, by our plane-wave PAW DFT code. That relaxed each cell's atoms again at its volume, to 0.003 eV/Å, and found its force constants by perturbation theory, at 300 eV and Γ. They were interpolated to 4×4×4 wavevectors, with the long-ranged forces of the Born charges. Those forces are left out in cells 2, 4 and 6, where the filled and empty levels at that k-point, which may be a defect's, lie within 0.5 eV, and the levels there are smeared by 0.05 eV. A mode's diffusivity sums its couplings to the others by the heat flux, and we gave that sum's delta function a Gaussian's standard deviation of 0.56 to 0.58 meV, which is four spacings of the lower half of the modes. The modes have Bose–Einstein statistics, and the structure is frozen at every temperature. Anharmonicity, the long free paths of sound waves, any electrons' heat and a film's interfaces are left out.", "known_error": "It usually reads low, and it failed its check on changes. For about 35 chalcogenide glasses and films at room temperature, it gave a median of about 0.75 of the measured value, and 0.6 to 1.15 for eight in ten. Most bulk selenides read about 0.7, as did Ge₂Sb₂Te₅, the best-measured film, while one laboratory's films and two Te-rich glasses mostly read high. It followed the changes among bulk Ge–Ga–Se glasses, but among like tellurides it did worse than assuming none. Other temperatures are unchecked, and many such glasses soften or crystallise below 600 K.", "numerical_tests": "In tests on about ten chalcogenide cells, another k-point moved the value at 300 K by up to 4%, and the recommended 500 eV by about 1% at most. Leaving out the Born charges' forces lowered it by 2 to 6%. VASP's force constants, with our own sum, gave 7% more in one cell. Twice the atoms moved GeSe₂'s by −1 ± 3%.", "at_300_k_w_per_m_k": 0.23, "its_standard_error_over_the_cells": 0.004, "by_cell_at_300_k_w_per_m_k": {"1": 0.22, "2": 0.228, "3": 0.22, "4": 0.233, "5": 0.249, "6": 0.228}, "thermal_diffusivity_at_300_k_mm2_per_s": 0.155, "by_temperature_w_per_m_k": {"100 K": 0.193, "150 K": 0.213, "200 K": 0.222, "250 K": 0.227, "300 K": 0.23, "400 K": 0.233, "500 K": 0.234, "600 K": 0.235}}, "minimum_thermal_conductivity": {"method": "Cahill and Pohl's formula, for comparison, with the speeds of sound from Voigt's averages of VASP's r²SCAN+rVV10 elastic constants. For those a learned potential proposed how the ions follow a strain.", "known_error": "It reads high. For about 35 chalcogenides, the value at 300 K was a median 1.3 times the measured one, and 1.1 to 2.1 for eight in ten. Such cells' Young's moduli average about 14% under the measured ones, so the speeds are probably a little low.", "longitudinal_and_transverse_speeds_km_per_s": [3.84, 2.22], "at_300_k_w_per_m_k": 0.52, "at_high_temperature_w_per_m_k": 0.54}, "thermodynamics": {"method": "Our harmonic sums over the same r²SCAN+rVV10 modes of our DFT code, at constant volume.", "known_error": "They weren't checked against measurements. They leave out anharmonicity, expansion, the glass transition and the configurational entropy.", "heat_capacity_j_per_g_k": {"100 K": 0.227, "150 K": 0.291, "200 K": 0.329, "250 K": 0.353, "300 K": 0.368, "400 K": 0.385, "500 K": 0.393, "600 K": 0.398}, "vibrational_entropy_at_300_k_j_per_k_and_mole_of_atoms": 32.4, "zero_point_energy_mev_per_atom": 38.8}, "vibrations": {"method": "Our sums over the same harmonic r²SCAN+rVV10 modes and Allen–Feldman diffusivities of our DFT code, with the cells pooled. A participation ratio is 1 where all atoms share a mode's energy equally.", "known_error": "They weren't checked against measurements. In four cells of various glasses, VASP's wavenumbers agreed within about 5 cm⁻¹ (root mean square). So small a cell describes the lowest band poorly, and overstates a localised mode's participation ratio.", "columns": ["per cent of the modes", "their mean diffusivity in mm²/s", "per cent of the conductivity at 300 K", "their mean participation ratio at Γ", "per cent of the infrared intensity at Γ, by the Born charges of cells 1, 3 and 5"], "by_wavenumber_per_cm": {"0 to 50": [6.6, 0.505, 23.9, 0.28, 0.7], "50 to 100": [21.5, 0.257, 39.2, 0.38, 4.5], "100 to 150": [17.4, 0.167, 20.3, 0.4, 5.4], "150 to 200": [9.6, 0.117, 7.6, 0.29, 7.2], "200 to 250": [10.9, 0.058, 4.1, 0.2, 12.0], "250 to 300": [7.5, 0.032, 1.5, 0.14, 10.4], "300 to 350": [4.8, 0.018, 0.5, 0.09, 9.0], "350 to 400": [8.3, 0.029, 1.3, 0.09, 27.4], "400 to 450": [8.1, 0.028, 1.2, 0.09, 16.3], "450 to 500": [4.1, 0.013, 0.2, 0.06, 6.2], "500 to 550": [1.1, 0.004, 0.0, 0.04, 0.9], "550 to 600": [0.1, 0.0, 0.0, 0.03, 0.0]}}, "dielectric_response": {"method": "Perturbation theory in r²SCAN+rVV10 by our DFT code, on one shifted k-point, with the ions' part from the harmonic modes at Γ. One soft mode can dominate that part in a cell, so these are medians over cells 1, 3 and 5.", "known_error": "These weren't checked against measurements, and defect levels in a quenched cell's gap can inflate them. In 99 chalcogenide cells the electronic constant was a median 6% above that of a method in VASP, and the static one 9%. In cells 1, 3 and 5, the program warned that the k-points may be too few for this response.", "electronic_dielectric_constant": 10.4, "static_dielectric_constant": 13.8, "mean_born_charges_e": {"Ge": 0.89, "Se": -1.65, "Si": 1.18}}, "run_times": ["r²SCAN+rVV10 relaxation, perturbation theory with a field and Allen–Feldman sums in our DFT code, 3 runs (100 atoms): 699 to 770 s each on 16 vCPUs (AMD EPYC).", "r²SCAN+rVV10 relaxation, perturbation theory and Allen–Feldman sums in our DFT code, 3 runs (100 atoms): 661 to 705 s each on 16 vCPUs (AMD EPYC)."]}